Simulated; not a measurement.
{"title": "H* + H* → H₂(g), with both atoms from the first of two neighbouring top atoms that aren't dimerised (GeH–H and GeH–H) on H-covered Ge(001)-2×1, strained by −3.0% in its plane", "sort": "recombinative desorption", "process": "epitaxy on Ge from the vapour, or its doping, pretreatment or contamination", "equation": "H* + H* → H₂(g)", "surface": "H-covered Ge(001)-2×1, strained by −3.0% in its plane: rows of dimers, of which one in eight is opened into two units like those of the dihydride. Each dangling bond bears H. The site is two neighbouring top atoms that aren't dimerised (Ge and Ge), which each bear H. Each also has an outer H. In this step both atoms leave the first. A later move of H from the second, which would give a monohydride dimer, wasn't sought. In the equation, * marks a group on the surface.", "series": [{"series": "recombinative desorption, as the site changes (reaction: H* + H* → H₂(g); crystal: Ge; face: (001)-2×1; cover of the other sites: H; strain: strained by −3.0% in its plane)", "what_changes": "the site", "here": "with both atoms from the first of two neighbouring top atoms that aren't dimerised (GeH–H and GeH–H)"}, {"series": "recombinative desorption, as the strain changes (reaction: H* + H* → H₂(g); crystal: Ge; face: (001)-2×1; cover of the other sites: H; with both atoms from the first of two neighbouring top atoms that aren't dimerised (GeH–H and GeH–H))", "what_changes": "the strain", "here": "strained by −3.0% in its plane"}, {"series": "recombinative desorption, as the crystal changes (reaction: H* + H* → H₂(g); face: (001)-2×1; cover of the other sites: H; site: two neighbouring top atoms that aren't dimerised, of which only the first reacts; strain: strained by −3.0% in its plane)", "what_changes": "the crystal", "here": "Ge, with both atoms from the first of two neighbouring top atoms that aren't dimerised (GeH–H and GeH–H)"}, {"series": "recombinative desorption, as the reaction changes (crystal: Ge; face: (001)-2×1; cover of the other sites: H; site: two neighbouring top atoms that aren't dimerised, of which only the first reacts; strain: strained by −3.0% in its plane)", "what_changes": "the reaction", "here": "H* + H* → H₂(g), with both atoms from the first of two neighbouring top atoms that aren't dimerised (GeH–H and GeH–H)"}], "method": {"slab": "The slab has 7 atomic layers, and was built, before its strain, at the bulk's r²SCAN+rVV10 lattice constants. Its lowest two layers are held, as is the underside's ending of H. The top's reconstruction and cover were chosen, and weren't tested against others. For this record DFT relaxed all but the 64 held atoms of the slab's 162 (Ge₁₁₂H₅₀), in a periodic cell of 15.52 by 15.52 Å at 90° (2.41 nm²) that is 25 Å high.", "dft": "Plane-wave PAW DFT in our DFT code, with a cutoff of 510 eV (around which the plane waves fade out), the single k-point (0.25, 0.25), Gaussian smearing of 0.02 eV and a dipole correction. Each gas is one molecule in a box, at the same cutoff. Structures were converged on r²SCAN+rVV10's own forces, to 0.03 eV/Å unless a doubt says otherwise, by our optimiser, in which a learned potential only chooses the next point. Each energy is then a single point with a search for lower electronic states, magnetic ones included. The values in HSE06-D3(BJ), rev-vdW-DF2, RPBE and ωB97M-V are such single points on r²SCAN+rVV10's structures, and not those methods' own minima or saddles. RPBE has no dispersion term, so can put a state that dispersion binds, as it does a large adsorbed molecule, far too high.", "search": "Paths were searched with the potential PET-MAD (PET-MAD-S 1.6, learned from r²SCAN without spin), with D3(BJ) added. From 1 choice of reacting atoms it relaxed 106 poses with the bonds half made, tried to climb from 12 of them to saddles, and drove the bonds from 10 other starts, and found 20 paths, repeats included. 3 of the lowest paths were then tried in DFT. The record gives one that runs downhill from the gas if there is one, and otherwise the lowest, preferring those without side reactions. Each saddle has a negative curvature in DFT, and was followed down on both sides. A lower path, or another reaction altogether, may exist.", "clusters": "A value “on a cluster” is the slab's in ωB97M-V, plus the named method's less ωB97M-V's on H12Ge4, which is cut from each structure around the reacting atoms, with H on its 8 cut bonds. A gas is its own cluster. Those runs are our DFT code's, all-electron and scalar-relativistic, with the functionals in x2c-TZVPPall with added diffuse functions, and with no counterpoise correction. CCSD(T) is on restricted Hartree–Fock orbitals, with a frozen core and frozen natural orbitals, in x2c-TZVPPall, and MP2 adds the step to x2c-QZVPPall with diffuse functions, without extrapolating. Whatever the cluster leaves out, such as most of a molecule's binding by dispersion, stays the hybrid's. As a test of the cut, the change from r²SCAN+rVV10 to ωB97M-V in the barrier differs by 0.02 eV between cluster and slab, or 1% of that value.", "zero_point_terms": "They are harmonic, from the vibrations of 5 atoms at and around the reacting bonds, with all the others held. Each is for r²SCAN+rVV10's own states, and needn't suit a method whose value is between others.", "warnings": "The optimiser's points go through the program's interface for dynamics, which can warn of a trajectory's energy whenever the search jumps to an unrelated structure. A real change of electronic state at a given structure shows against its single point, and is then listed as a doubt."}, "known_errors": ["This sort of step missed our check against measurements. Against 6 measured barriers to the desorption of H₂ from Si, Ge and diamond, and of HCl and HBr from Ge, with zero-point terms added and the lowest of our mechanisms for each, r²SCAN+rVV10 was off by 0.33 eV on average (15% of their mean size), and too high in 4. On the same structures the error was 0.34 eV (15%) in HSE06-D3(BJ), 0.43 eV (19%) in rev-vdW-DF2, 0.49 eV (21%) in RPBE. Of 8 differences over 0.3 eV between those cases, r²SCAN+rVV10 had the right sign in 8, and was off by 0.63 eV (39%) on average. Most of the references rest on desorption peaks with an assumed prefactor, and are uncertain by about 15%. The largest misses, on diamond, are each for one mechanism. ", "In 94 random steps of this kind, a second search with two to four times the tries found a path more than 0.1 eV lower, or one with no barrier, in 6, where barriers averaged 1.0 eV. Six slower ones hadn't ended, and neither search can find a mechanism that wasn't among its routes.", "On our structures, mostly of non-metals, VASP's single points repeated 133 of r²SCAN+rVV10's barriers to 0.008 eV on average (1% of their mean size), and 159 reaction energies to 0.012 eV (1%). A finer k-mesh moved such values by under 0.01 eV on average (under 1%), and by 0.17 eV at most.", "Energies are electronic ones, extrapolated to no smearing, with no zero-point, thermal or entropy terms and no spin–orbit coupling. They hold for this slab and coverage, and the slab's size wasn't varied for this case."], "doubts": ["Some of these results are doubtful; see the notes after them."], "reacting_bonds": {"site_and_mechanism": "both atoms leave one Ge atom", "bonds_to_form": ["H145–H161"], "bonds_to_break": ["Ge11–H145", "Ge11–H161"]}, "outcome": "One saddle was found on the path.", "values": [{"quantity": "barrier", "definition": "The energy of the saddle less that of the surface before the step.", "eV": {"r²SCAN+rVV10": 1.66, "CCSD(T) on a cluster": 1.83, "HSE06-D3(BJ)": 1.73, "rev-vdW-DF2": 1.49, "RPBE": 1.54, "ωB97M-V": 1.83}, "agreement": "The slab's 4 methods with dispersion span 0.34 eV, or 20% of r²SCAN+rVV10's value.", "zero_point_term_to_add_eV": {"r²SCAN+rVV10": -0.12}}, {"quantity": "reverse barrier", "definition": "The energy of the saddle less that of the path's end.", "eV": {"r²SCAN+rVV10": 0.61, "CCSD(T) on a cluster": 0.58, "HSE06-D3(BJ)": 0.71, "rev-vdW-DF2": 0.73, "RPBE": 0.73, "ωB97M-V": 0.63}, "agreement": "The slab's 4 methods with dispersion span 0.12 eV, or 20% of r²SCAN+rVV10's value.", "zero_point_term_to_add_eV": {"r²SCAN+rVV10": -0.07}}, {"quantity": "reaction energy", "definition": "The energy of the products apart less that of the surface before the step. It's negative where the step releases energy. The surface after was relaxed from this path's end, and may not be in its lowest form.", "eV": {"r²SCAN+rVV10": 0.85, "CCSD(T) on a cluster": 1.09, "HSE06-D3(BJ)": 0.89, "rev-vdW-DF2": 0.51, "RPBE": 0.35, "ωB97M-V": 1.05}, "agreement": "The slab's 4 methods with dispersion agree on the sign, and span 0.54 eV, or 64% of r²SCAN+rVV10's value. RPBE, without dispersion, has the same sign as r²SCAN+rVV10.", "zero_point_term_to_add_eV": {"r²SCAN+rVV10": -0.13}}, {"quantity": "reaction energy before anything leaves", "definition": "The energy of the path's end less that of the surface before the step.", "eV": {"r²SCAN+rVV10": 1.05, "CCSD(T) on a cluster": 1.25, "HSE06-D3(BJ)": 1.01, "rev-vdW-DF2": 0.75, "RPBE": 0.82, "ωB97M-V": 1.19}, "agreement": "The slab's 4 methods with dispersion agree on the sign, and span 0.44 eV, or 42% of r²SCAN+rVV10's value. RPBE, without dispersion, has the same sign as r²SCAN+rVV10.", "zero_point_term_to_add_eV": {"r²SCAN+rVV10": -0.05}}, {"quantity": "desorption energy of what leaves", "definition": "The energy of the products apart less that of the path's end. It includes the surface's relaxation afterwards, and no barrier to it was searched for.", "eV": {"r²SCAN+rVV10": -0.2, "CCSD(T) on a cluster": -0.17, "HSE06-D3(BJ)": -0.13, "rev-vdW-DF2": -0.25, "RPBE": -0.47, "ωB97M-V": -0.14}, "agreement": "The slab's 4 methods with dispersion agree on the sign, and span 0.12 eV, or 60% of r²SCAN+rVV10's value. RPBE, without dispersion, has the same sign as r²SCAN+rVV10.", "zero_point_term_to_add_eV": {"r²SCAN+rVV10": -0.09}}], "rate_constants": {"about": "log₁₀ of rates in s⁻¹ over one saddle at one site, by harmonic transition-state theory. Each takes its method's energies, and r²SCAN+rVV10's quantum vibrations of the atoms that the zero-point terms cover, with those under 50 cm⁻¹ raised to that. The spread is that of the methods with dispersion. It isn't the whole error, since tunnelling, other paths, anharmonic motion and the other atoms' entropy are left out. None is given where a barrier is too low for the theory, or from a molecule that the method binds by under 3kT. They haven't been checked against measurements, and aren't rates of growth or etching.", "tables": [{"of": "From the surface before the step over the saddle.", "rates": [{"celsius": 300, "log10_per_second": {"r²SCAN+rVV10": -0.2, "CCSD(T) on a cluster": -1.7, "HSE06-D3(BJ)": -0.9, "rev-vdW-DF2": 1.3, "RPBE": 0.7, "ωB97M-V": -1.7}, "spread_in_decades": 3.0}, {"celsius": 400, "log10_per_second": {"r²SCAN+rVV10": 1.8, "CCSD(T) on a cluster": 0.6, "HSE06-D3(BJ)": 1.3, "rev-vdW-DF2": 3.1, "RPBE": 2.7, "ωB97M-V": 0.6}, "spread_in_decades": 2.5}, {"celsius": 500, "log10_per_second": {"r²SCAN+rVV10": 3.4, "CCSD(T) on a cluster": 2.3, "HSE06-D3(BJ)": 2.9, "rev-vdW-DF2": 4.5, "RPBE": 4.1, "ωB97M-V": 2.3}, "spread_in_decades": 2.2}]}]}, "states": {"about": "All of these are r²SCAN+rVV10's, unless a key names another method. An atom's number is its place in the cell, and a bonded neighbour is any atom within about 1.3 times the sum of the covalent radii, which at a saddle can be a mere contact. Energies count from the surface before the step, with any arriving gas far away. An imaginary wavenumber is from DFT's curvature along a direction that the optimiser's model gave, so its size is a lower limit. Stiff vibrations are the harmonic ones above 1300 cm⁻¹, of the atoms around the reacting bonds alone. Bader's charges are left out where their basins were doubtful, and on a slab with covalent bonds between like atoms, where their signs can mislead. Löwdin's are on another scale, and are too positive by the electrons that their orbitals miss, as their mean shows. A slab's gap and edges are those of the whole thin slab at its k-points, surface states and underside included, so they aren't the material's own. Those points omit Γ, so they can overstate even the slab's gap, and serve only to compare states. Where a molecule has no bound empty level, its LUMO is a state of its box. The dipole is the whole cell's, and is positive where its positive end is on top.", "in_order": [{"state": "the surface before the step", "is": "a minimum", "energy_eV": 0.0, "lengths_Å": {"H145–H161": 2.47, "Ge11–H145": 1.53, "Ge11–H161": 1.53}, "stiff_vibrations_per_cm": [2077, 2106], "bonded_neighbours_Å": {"Ge11": "H161 1.53, H145 1.53, Ge23 2.41, Ge27 2.41", "H145": "Ge11 1.53", "H161": "Ge11 1.53"}, "loewdin_charges_e": {"Ge11": 0.17, "H145": -0.04, "H161": -0.03, "mean of all atoms": 0.03}, "gap_eV": {"r²SCAN+rVV10": 1.8, "HSE06-D3(BJ)": 2.2}, "band_edges_from_the_vacuum_eV": {"r²SCAN+rVV10": {"highest_filled": -4.94, "lowest_empty": -3.14}, "HSE06-D3(BJ)": {"highest_filled": -5.12, "lowest_empty": -2.92}}, "dipole_e_Å": 0.25}, {"state": "the path's start", "is": "a minimum", "energy_eV": 0.0, "lengths_Å": {"H145–H161": 2.47, "Ge11–H145": 1.53, "Ge11–H161": 1.53}}, {"state": "the saddle", "is": "a saddle", "energy_eV": 1.66, "lengths_Å": {"H145–H161": 1.26, "Ge11–H145": 1.71, "Ge11–H161": 1.59}, "angles_deg": {"Ge11–H145–H161": 63, "Ge11–H161–H145": 72}, "imaginary_wavenumber_per_cm": 1114, "stiff_vibrations_per_cm": [1524, 1868], "bonded_neighbours_Å": {"Ge11": "H161 1.59, H145 1.71, Ge27 2.45, Ge23 2.45", "H145": "Ge11 1.71", "H161": "Ge11 1.59"}, "loewdin_charges_e": {"Ge11": -0.05, "H145": 0.07, "H161": 0.07, "mean of all atoms": 0.03}, "gap_eV": {"r²SCAN+rVV10": 1.8, "HSE06-D3(BJ)": 2.2}, "dipole_e_Å": 0.24}, {"state": "the path's end", "is": "a minimum", "energy_eV": 1.05, "lengths_Å": {"H145–H161": 0.76, "Ge11–H145": 2.43, "Ge11–H161": 2.23}, "stiff_vibrations_per_cm": [4091], "bonded_neighbours_Å": {"Ge11": "H162 1.88, Ge23 2.50, Ge27 2.50", "H145": "H161 0.76", "H161": "H145 0.76"}, "loewdin_charges_e": {"Ge11": 0.06, "H145": 0.04, "H161": 0.07, "mean of all atoms": 0.03}, "gap_eV": {"r²SCAN+rVV10": 1.75, "HSE06-D3(BJ)": 2.16}, "dipole_e_Å": 0.25, "other_bonds_since_the_reactants": "Ge11–H162 formed"}, {"state": "the surface after the step", "is": "a minimum", "bonded_neighbours_Å": {"Ge11": "H162 1.82, Ge27 2.48, Ge23 2.48"}, "loewdin_charges_e": {"Ge11": 0.05, "mean of all atoms": 0.03}, "gap_eV": {"r²SCAN+rVV10": 1.37, "HSE06-D3(BJ)": 1.82}, "band_edges_from_the_vacuum_eV": {"r²SCAN+rVV10": {"highest_filled": -4.93, "lowest_empty": -3.56}, "HSE06-D3(BJ)": {"highest_filled": -5.11, "lowest_empty": -3.29}}, "dipole_e_Å": 0.21, "other_bonds_since_the_reactants": "Ge11–H162 formed"}, {"state": "the leaving gas", "is": "a molecule of H₂", "lengths_Å": {"H145–H161": 0.74}, "stiff_vibrations_per_cm": [4429], "bonded_neighbours_Å": {"H145": "H161 0.74", "H161": "H145 0.74"}, "loewdin_charges_e": {"H145": 0.04, "H161": 0.04, "mean of all atoms": 0.04}, "homo_lumo_gap_eV": {"r²SCAN+rVV10": 10.91, "HSE06-D3(BJ)": 11.49}}]}, "structures": {"about": "Positions in Å of the reacting groups and the atoms that hold them, with the vacuum along +z. The slab is periodic in its plane, so two bonded atoms may be printed a cell apart. The minima and saddles are r²SCAN+rVV10's.", "the path's start": "Ge11 7.60 7.76 15.66; Ge23 7.81 5.82 14.25; Ge27 7.81 9.70 14.25; H145 6.18 7.76 16.24; H161 8.57 7.76 16.83; H162 10.80 7.76 16.82", "the saddle": "Ge11 7.95 7.76 15.73; Ge23 7.80 5.81 14.26; Ge27 7.80 9.71 14.26; H145 6.27 7.76 15.41; H161 6.62 7.76 16.62; H162 10.80 7.76 16.82", "the path's end": "Ge11 8.10 7.76 16.02; Ge23 7.86 5.93 14.33; Ge27 7.86 9.59 14.33; H145 5.68 7.77 15.73; H161 5.91 7.76 16.46; H162 9.98 7.76 16.09"}, "notes_on_the_results": {"doubts": ["The products apart lie below the path's end, so the surface or the molecule has rearranged, and the desorption energy is no plain binding energy."]}, "run_times": ["relaxations with the learned potential PET-MAD and D3(BJ) (162 atoms): 22 s on 8 vCPUs (AMD EPYC).", "search for the step's paths with the learned potential PET-MAD and D3(BJ) (162 atoms): 4,435 s on 16 vCPUs (AMD EPYC).", "r²SCAN+rVV10 relaxation in our DFT code, with the learned potential PET-MAD choosing the steps, 2 runs (160 to 162 atoms): 104 to 115 s each on 16 vCPUs (AMD EPYC).", "r²SCAN+rVV10 single point in our DFT code, with a search for lower electronic states, 6 runs (160 to 162 atoms): 196 to 4,262 s each on 16 vCPUs (AMD EPYC, Intel Xeon).", "r²SCAN+rVV10 search for saddles and their ends in our DFT code, with the learned potential PET-MAD choosing the steps (162 atoms): 1,295 s on 16 vCPUs (AMD EPYC).", "r²SCAN+rVV10 relaxation of a molecule in our DFT code, with the learned potential PET-MAD choosing the steps (2 atoms): 31 s on 8 vCPUs (AMD EPYC).", "r²SCAN+rVV10 single point of a molecule in our DFT code, with a search for lower electronic states (2 atoms): 30 s on 8 vCPUs (AMD EPYC).", "rev-vdW-DF2 single point of a molecule in our DFT code, with a search for lower electronic states (2 atoms): 15 s on 8 vCPUs (AMD EPYC).", "RPBE single point of a molecule in our DFT code, with a search for lower electronic states (2 atoms): 8 s on 8 vCPUs (AMD EPYC).", "HSE06-D3(BJ) single point of a molecule in our DFT code, with a search for lower electronic states (2 atoms): 9 s on 8 vCPUs (AMD EPYC).", "ωB97M-V single point of a molecule in our DFT code, with a search for lower electronic states (2 atoms): 42 s on 8 vCPUs (AMD EPYC).", "rev-vdW-DF2 single point in our DFT code, with a search for lower electronic states (162 atoms): 146 s on 16 vCPUs (AMD EPYC).", "RPBE single point in our DFT code, with a search for lower electronic states (162 atoms): 275 s on 16 vCPUs (Intel Xeon).", "HSE06-D3(BJ) single point in our DFT code, with a search for lower electronic states (162 atoms): 40 s on one H200.", "ωB97M-V single point in our DFT code, with a search for lower electronic states (162 atoms): 97 s on one H200.", "rev-vdW-DF2 single points on 3 structures in our DFT code, with a search for lower electronic states (162 atoms): 467 s on 16 vCPUs (AMD EPYC).", "RPBE single points on 3 structures in our DFT code, with a search for lower electronic states (162 atoms): 464 s on 16 vCPUs (AMD EPYC).", "HSE06-D3(BJ) single points on 3 structures in our DFT code, with a search for lower electronic states (162 atoms): 100 s on one H200.", "ωB97M-V single points on 3 structures in our DFT code, with a search for lower electronic states (162 atoms): 327 s on one H200.", "r²SCAN+rVV10 force constants by finite differences in our DFT code, 4 runs (160 to 162 atoms): 447 to 680 s each on 16 vCPUs (AMD EPYC).", "r²SCAN+rVV10 force constants by finite differences in our DFT code (2 atoms): 31 s on 8 vCPUs (AMD EPYC).", "single points of a molecule or a capped cluster in HSE06-D3(BJ), ωB97M-V, r²SCAN+rVV10, in a triple-zeta basis, in our DFT code, 5 runs (2 to 16 atoms): 3 to 11 s each on 8 vCPUs (AMD EPYC).", "CCSD(T) of a molecule or a capped cluster in a triple-zeta basis, with MP2 in a quadruple-zeta one, in our DFT code, 4 runs (14 to 16 atoms): 32 to 91 s each on 16 vCPUs (AMD EPYC, Intel Xeon).", "CCSD(T) of a molecule or a capped cluster in a triple-zeta basis, with MP2 in a quadruple-zeta one, in our DFT code (2 atoms): 3 s on 8 vCPUs (AMD EPYC)."]}